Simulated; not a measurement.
{"series": "Exchange of Br in SnBr4 with a co-reactant, in the gas", "what_changes": "the co-reactant", "about": "These values are gathered from the members' own records, and the series may have further members that aren't given here. A pair of members is compared in the methods that have both. The methods disagree on it if two put it in opposite orders, each by more than any stated margin, and it's otherwise too close to tell if one is within that margin. Signs are counted likewise. A percentage is null where the mean size is within the margin. Agreement between methods doesn't show that they're right.", "quantities": [{"quantity": "the reaction's enthalpy at 298 K, in kJ/mol", "methods_and_checks": ["Single points, in Gaussian bases, on PBE0-D3(BJ) structures, with shared vibrational and spin–orbit terms. CCSD(T) is in a triple-zeta basis, with MP2's correction to quadruple zeta. A member may never have been made. The check that follows covers only the members that are marked as within it. On 30 measured exchange enthalpies (nearly all the mean, per ligand, of replacing all of a centre's halides, methyls or hydrides with HF or water), ωB97M-V is off by a mean of 5 kJ/mol (11%), and passes the marks that were set beforehand."], "members": [{"member": "HF, which leaves F on the centre and gives H–Br", "ωB97M-V": 42.6, "PBE0-D3(BJ)": 52.1, "r²SCAN-D4": 38.4, "ωB97M(2)": 45.2, "CCSD(T)": 49.1}, {"member": "NH3, which leaves NH2 on the centre and gives H–Br", "ωB97M-V": 85.0, "PBE0-D3(BJ)": 89.7, "r²SCAN-D4": 86.7, "ωB97M(2)": 86.1, "CCSD(T)": 82.5}, {"member": "H2O, which leaves OH on the centre and gives H–Br", "ωB97M-V": 70.9, "PBE0-D3(BJ)": 77.9, "r²SCAN-D4": 68.5, "ωB97M(2)": 71.2, "CCSD(T)": 71.1}, {"member": "H2S, which leaves SH on the centre and gives H–Br", "ωB97M-V": 34.3, "PBE0-D3(BJ)": 32.9, "r²SCAN-D4": 34.2, "ωB97M(2)": 35.7, "CCSD(T)": 33.4}], "agreement": {"margin": 4.0, "all methods": {"on_each_member's_sign": {"agree": 4, "disagree": 0}, "on_each_pair's_order": {"agree": 6, "disagree": 0}}, "PBE0-D3(BJ) against ωB97M-V": {"on_each_member's_sign": {"agree": 4, "disagree": 0}, "on_each_pair's_order": {"agree": 6, "disagree": 0}, "mean_difference": 4.95, "mean_absolute_difference_as_percent_of_the_mean_size": 9.7, "mean_absolute_difference_in_changes_between_members_as_percent_of_their_mean_size": 19.4}, "r²SCAN-D4 against ωB97M-V": {"on_each_member's_sign": {"agree": 4, "disagree": 0}, "on_each_pair's_order": {"agree": 6, "disagree": 0}, "mean_difference": -1.25, "mean_absolute_difference_as_percent_of_the_mean_size": 3.6, "mean_absolute_difference_in_changes_between_members_as_percent_of_their_mean_size": 11.1}, "ωB97M(2) against ωB97M-V": {"on_each_member's_sign": {"agree": 4, "disagree": 0}, "on_each_pair's_order": {"agree": 6, "disagree": 0}, "mean_difference": 1.35, "mean_absolute_difference_as_percent_of_the_mean_size": 2.3, "mean_absolute_difference_in_changes_between_members_as_percent_of_their_mean_size": 4.0}, "CCSD(T) against ωB97M-V": {"on_each_member's_sign": {"agree": 4, "disagree": 0}, "on_each_pair's_order": {"agree": 6, "disagree": 0}, "mean_difference": 0.825, "mean_absolute_difference_as_percent_of_the_mean_size": 4.3, "mean_absolute_difference_in_changes_between_members_as_percent_of_their_mean_size": 15.6}}}, {"quantity": "the saddle point's enthalpy over the separate reactants at 298 K, in kJ/mol", "methods_and_checks": ["Single points, in Gaussian bases, on PBE0-D3(BJ) structures, with shared vibrational and spin–orbit terms. CCSD(T) is in a triple-zeta basis, with MP2's correction to quadruple zeta. A member may never have been made. The check that follows covers only the members that are marked as within it. A check on 9 measured activation energies (of β-hydride elimination from alkyls of B, Al and Ga, and of the decay of SiH4, Si2H6 and GeH4) missed its marks, as only 5 gave a saddle in PBE0. With ωB97M-V added for such saddles, 9 of the same cases give one, and ωB97M-V is off by a mean of 10 kJ/mol (6.3%), and most on Si2H6, whose saddle lies under its products. Its changes between like molecules are 83% off, and too few are clear for a verdict. Any complex of the two reactants isn't calculated here. Where a Lewis acid meets a base such as NH3 or H2O, the barrier from their complex can be higher by 100 kJ/mol or more."], "members": [{"member": "HF, which leaves F on the centre and gives H–Br", "ωB97M-V": 73.2, "PBE0-D3(BJ)": 70.7, "r²SCAN-D4": 53.7, "ωB97M(2)": 78.9, "CCSD(T)": 83.9}, {"member": "NH3, which leaves NH2 on the centre and gives H–Br", "note": "In enthalpy the saddle lies below the separate products, so parting those takes more than this barrier.", "ωB97M-V": 73.7, "PBE0-D3(BJ)": 62.2, "r²SCAN-D4": 58.9, "ωB97M(2)": 74.1, "CCSD(T)": 71.1}, {"member": "H2O, which leaves OH on the centre and gives H–Br", "ωB97M-V": 76.7, "PBE0-D3(BJ)": 72.3, "r²SCAN-D4": 61.5, "ωB97M(2)": 79.2, "CCSD(T)": 80.3}, {"member": "H2S, which leaves SH on the centre and gives H–Br", "ωB97M-V": 90.0, "PBE0-D3(BJ)": 65.1, "r²SCAN-D4": 61.8, "ωB97M(2)": 93.1, "CCSD(T)": 90.8}], "agreement": {"margin": 4.0, "all methods": {"on_each_member's_sign": {"agree": 4, "disagree": 0}, "on_each_pair's_order": {"agree": 0, "disagree": 3, "too_close_to_tell": 3}}, "PBE0-D3(BJ) against ωB97M-V": {"on_each_member's_sign": {"agree": 4, "disagree": 0}, "on_each_pair's_order": {"agree": 0, "disagree": 2, "too_close_to_tell": 4}, "mean_difference": -10.8, "mean_absolute_difference_as_percent_of_the_mean_size": 13.8, "mean_absolute_difference_in_changes_between_members_as_percent_of_their_mean_size": 139.1}, "r²SCAN-D4 against ωB97M-V": {"on_each_member's_sign": {"agree": 4, "disagree": 0}, "on_each_pair's_order": {"agree": 1, "disagree": 0, "too_close_to_tell": 5}, "mean_difference": -19.4, "mean_absolute_difference_as_percent_of_the_mean_size": 24.8, "mean_absolute_difference_in_changes_between_members_as_percent_of_their_mean_size": 83.3}, "ωB97M(2) against ωB97M-V": {"on_each_member's_sign": {"agree": 4, "disagree": 0}, "on_each_pair's_order": {"agree": 3, "disagree": 0, "too_close_to_tell": 3}, "mean_difference": 2.92, "mean_absolute_difference_as_percent_of_the_mean_size": 3.7, "mean_absolute_difference_in_changes_between_members_as_percent_of_their_mean_size": 30.9}, "CCSD(T) against ωB97M-V": {"on_each_member's_sign": {"agree": 4, "disagree": 0}, "on_each_pair's_order": {"agree": 3, "disagree": 0, "too_close_to_tell": 3}, "mean_difference": 3.12, "mean_absolute_difference_as_percent_of_the_mean_size": 5.6, "mean_absolute_difference_in_changes_between_members_as_percent_of_their_mean_size": 80.0}}}]}